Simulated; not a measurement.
{"formula": "Ti2Co2Pt", "space_group": "Cmcm", "property": "magnetic ground state among collinear orders", "method": {"name": "r²SCAN", "program": "dft", "known_error": "On metals of V to Ni other than oxides and halides in our tests, it told rightly whether a magnet has a net moment or is an antiferromagnet in 82 of 96, made strong magnets' net moments 14% too large on average, and gave moments to 13 of 22 that have no magnetic order. Its competing phases and elements may have used any of our builds. Put on one zero, their energies agreed within 0.13 meV per atom in nine of ten, but about one magnetic run in fifty ended in another state."}, "notes": ["The moments are spins alone, and a site's is that within a sphere whose radius is about 0.4 of its atom's shortest bond.", "The values with spin–orbit coupling rest on a further run, with no atom moved and the spins started along c. All the others leave it out.", "r²SCAN puts the magnetic metals Cr, Fe and Co too low in energy beside many of their compounds, so one that has been made can seem unstable, most of all where that element is among its competing phases.", "Plain r²SCAN's moments in the antiferromagnetic metals that we tested were about right where the measured ones are large, but 1 to 2 μB too high where those are about 2 μB or less. Plain r²SCAN also gives moments, small or large, to many metals that have no magnetic order."], "caution": "Some of these results are doubtful; see the notes after them.", "structure": {"cell": {"a": 13.657, "b": 4.575, "c": 4.343}, "sites": [["Ti", "8g", 0.1171, 0.2194, 0.25], ["Co", "8g", 0.2054, 0.6743, 0.25], ["Pt", "4c", 0, 0.7169, 0.25]], "relaxed_in": "r²SCAN", "starting_structure": "a calculated one, made by putting other elements into a structure from the Materials Project or the Crystallography Open Database and relaxing it with the learned potential PET-OMat"}, "values": {"magnetic_order": "antiferromagnetic", "kind_of_order_is_decided_in_this_method": true, "net_moment_μB_per_formula_unit": 0.0, "site_moments_μB": {"Ti": [0.36, -0.36], "Co": [1.29, -1.29]}, "with_spin_orbit": {"sizes_of_spin_moments_μB": {"Ti": 0.36, "Co": 1.28}}, "without_it_on_the_same_k_points": {"sizes_of_spin_moments_μB": {"Ti": 0.36, "Co": 1.29}}, "list_of_orders": [{"order": "the ground state's order (spins opposed in none of the Co–Co pairs at 2.59 Å and all at 5.61 Å)", "energy_meV_per_magnetic_atom": -13.2}, {"order": "parallel spins", "energy_meV_per_magnetic_atom": 0}, {"order": "spins opposed in half of the Co–Co pairs at 2.59 Å and none at 5.61 Å", "energy_meV_per_magnetic_atom": 31}, {"order": "spins opposed in all of the Co–Co pairs at 2.59 Å and all at 5.61 Å", "energy_meV_per_magnetic_atom": 33}]}, "ground_state": {"method": "r²SCAN", "program": "dft", "energy_above_hull_meV_per_atom": 54}, "notes_on_the_results": {"notes": ["By their coarse meshes of k-points, the list's energies can be several meV off.", "Spins are parallel out to 5.06 Å, and opposed in all of the Co–Co pairs at 5.61 Å and in none at 5.83 Å. The spins form (100) layers 1.2 to 5.6 Å apart, two up and two down.", "This is the lowest state found from 17 collinear starts. The list's distances and energies, per Co, are from rougher runs with fewer k-points, on the structure relaxed from parallel spins. With the two compared states relaxed and with the full k-points, this state lies 13.8 meV per Co below parallel spins. The list leaves out further states, from +43 up."]}}